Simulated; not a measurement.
{"formula": "SrLaON", "space_group": "P4/mmm", "property": "electronic permittivity and Born charges", "method": {"name": "HSE06 perturbation theory, with the ions held, on the structure from r²SCAN", "program": "dft", "known_error": "In our tests of HSE06 on 19 crystals without moments, the electronic permittivity was typically 2% from the measured one, and at worst 35% too low."}, "notes": ["The indices and the reflectance, at normal incidence, hold well below the gap and above the vibrations, and the polarisability is by Clausius and Mossotti's relation. A single permittivity is a mean over directions, and the single index and the reflectance follow from the mean electronic permittivity. The principal indices are listed lowest first, and the birefringence is their spread.", "Tensors have x along a and y in the plane of a and b, and a Born tensor is that of the atom at its site's listed position, with a row for each direction of the field."], "caution": "Some of these results are doubtful; see the notes after them.", "structure": {"cell": {"a": 3.692, "c": 5.273}, "sites": [["Sr", "1a", 0, 0, 0], ["La", "1d", 0.5, 0.5, 0.5], ["O", "1c", 0.5, 0.5, 0], ["N", "1b", 0, 0, 0.5]], "relaxed_in": "r²SCAN", "starting_structure": "a calculated one from the Open Quantum Materials Database"}, "values": {"electronic_permittivity": 5.67, "refractive_index": 2.38, "principal_refractive_indices": [2.215, 2.461, 2.461], "birefringence": 0.246, "reflectance_below_the_gap": 0.167, "electronic_polarisability_Å3_per_formula_unit": 10.4, "electronic_permittivity_tensor": [[6.06, 0, 0], [0, 6.06, 0], [0, 0, 4.9]], "born_charges_e": [{"site": "Sr", "mean": 2.5, "tensor": [[2.43, 0, 0], [0, 2.43, 0], [0, 0, 2.66]]}, {"site": "La", "mean": 4.41, "tensor": [[4.78, 0, 0], [0, 4.78, 0], [0, 0, 3.67]]}, {"site": "O", "mean": -2.66, "tensor": [[-2.31, 0, 0], [0, -2.31, 0], [0, 0, -3.35]]}, {"site": "N", "mean": -4.26, "tensor": [[-4.9, 0, 0], [0, -4.9, 0], [0, 0, -2.97]]}]}, "ground_state": {"method": "r²SCAN", "program": "dft", "energy_above_hull_meV_per_atom": 41, "magnetic_order": "none"}, "notes_on_the_results": {"notes": ["Where the gap without exact exchange is narrow or closed, as it is here, HSE06's electronic permittivity can be far off.", "The structure's stability wasn't tested in HSE06. In r²SCAN a vibration at Γ is imaginary, at 146i cm⁻¹.", "The remaining notes are on the crystal's structure and ground state.", "At its size, the gap in r²SCAN is typically 20 to 40% too narrow, by our tests, and can be under half the real one."]}, "run_times": {"this_property": ["HSE06 single point (4 atoms, 100 k-points): 6 s on 16 vCPUs (Intel Xeon).", "HSE06 DFPT permittivity and Born charges with their ground state (4 atoms, 100 k-points, 600-point k-mesh for the field's response in a reduced basis, 800-point k-mesh for the sum of the electric susceptibility, 48-point k-mesh for the exact exchange in that response): 5.2 min on 16 vCPUs (Intel Xeon).", "Together these used 84 vCPU-minutes."]}}